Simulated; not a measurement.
{"formula": "Cs2KUBr6", "space_group": "Fm-3m", "property": "Bader charges", "method": {"name": "r²SCAN+U (U = 1 eV on uranium), with Bader's analysis of the density", "program": "our DFT code", "known_error": "In our tests on over 100 crystals, our DFT code's and VASP's mean charges of an element differed by 0.01 e in the median, and by about 0.3 e at most, in perchlorates, where our DFT code's match a calculation with all the electrons."}, "notes": ["A Bader charge is not an oxidation state: in a salt it's usually smaller, and in an alloy it also counts how the atoms share the space.", "Our own script averages the atoms' charges, and gives any maximum of the density on a bond between two like atoms of a non-metal or metalloid to those atoms.", "The values leave out spin–orbit coupling.", "The remaining notes are on the crystal's structure and ground state.", "The ground state's moments on uranium are the spins alone, without the orbital moments that spin–orbit coupling brings. The real moments on uranium, and their order, may be quite different, or they may vanish.", "In our tests on UO₂, CeO₂ and CeF₃, the gap in r²SCAN+U was about 1 to 3 eV too narrow (against the measured gaps in Chen and Kaltsoyannis, J. Phys. Chem. C 126, 11426, 2022; Lukens et al., Chemical Science, 2023; and Itoh et al., Journal of Luminescence, 2009).", "With spin–orbit coupling a gap in r²SCAN+U is usually too narrow, so it needn't be nearer the real one than the gap without.", "r²SCAN+U can choose the wrong magnetic order, or give one to a crystal that really has none."], "caution": "The crystal's structure or ground state is in some doubt; see the notes after the results.", "structure": {"cell": {"a": 12.012}, "sites": [["Cs", "8c", 0.25, 0.25, 0.25], ["K", "4a", 0, 0, 0], ["U", "4b", 0.5, 0.5, 0.5], ["Br", "24e", 0.2589, 0, 0]], "relaxed_in": "r²SCAN+U (U = 1 eV on uranium)", "starting_structure": "a calculated one from the Alexandria database"}, "values": {"mean_charges_e": {"Cs": 0.9, "K": 0.83, "U": 2.01, "Br": -0.77}, "mean_basin_volumes_Å3": {"Cs": 47.1, "K": 20.0, "U": 22.2, "Br": 47.5}}, "ground_state": {"method": "r²SCAN+U", "program": "our DFT code", "energy_above_hull_meV_per_atom": 29, "magnetic_order": "ferromagnetic", "kind_of_order_is_decided_in_this_method": false}, "notes_on_the_results": {"notes": ["The basins leave out 3% of the cell, where the density is under 0.001 electrons per bohr³.", "The remaining notes are on the crystal's structure and ground state.", "The magnetic order is undecided, since the lowest states are too close to rank with confidence. The spins lie 8.5 Å or more apart and hardly couple, so they would be paramagnetic at all but the lowest temperatures."]}, "run_times": {"this_property": ["Our DFT code, r²SCAN+U single point with Bader charges (10 atoms, 128 k-points, spin-polarised): 56 s on 4 vCPUs (Intel Xeon)."]}}